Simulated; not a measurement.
{"formula": "C4H10Cl2N6O4Zn", "space_group": "P2_1/c", "property": "band gap", "method": {"name": "HSE06, without phonons or spin–orbit coupling, but for the values that name the coupling", "program": "dft", "known_error": "In our tests on crystals of molecules or rare-gas atoms, HSE06's gap was 2 to 4.6 eV narrower than our G₀W₀'s and 3.8 narrower than one measured band gap, though 0.3 above one edge of absorption."}, "notes": ["HSE06's band edges were sought on its k-mesh, at points where the ground state's bands lie at or near their edges, and where its own levels pointed to a narrower gap. So a place that symmetry doesn't fix is usually taken from those bands, and is only rough.", "Coordinates of k are in the reciprocal axes of the conventional cell."], "values": {"band_gap_eV": 6.12, "gap_type": "indirect", "valence_top_at": "Γ", "conduction_bottom_at": "near k = (0.5, 0.35, −0.01)", "least_direct_gap_eV": 6.27, "least_direct_gap_at": "near k = (0.5, 0.35, −0.01)", "band_gap_with_spin_orbit_eV": 6.11}, "structure": {"cell": {"a": 8.063, "b": 7.267, "c": 11.399, "beta": 126.57}, "sites": [["Zn", "2a", 0, 0, 0], ["C", "4e", 0.1585, 0.1624, 0.4498], ["C", "4e", 0.2334, 0.0482, 0.874], ["O", "4e", 0.0798, 0.2333, 0.5063], ["O", "4e", 0.1474, 0.5611, 0.4066], ["N", "4e", 0.1726, 0.5186, 0.9438], ["N", "4e", 0.2384, 0.2368, 0.8916], ["N", "4e", 0.3276, 0.5104, 0.3169], ["H", "4e", 0.102, 0.6002, 0.9743], ["H", "4e", 0.2295, 0.5746, 0.893], ["H", "4e", 0.2914, 0.1859, 0.3451], ["H", "4e", 0.3269, 0.6473, 0.2978], ["H", "4e", 0.4072, 0.0727, 0.7953], ["Cl", "4e", 0.3337, 0.556, 0.7445]], "relaxed_in": "r²SCAN+rVV10", "starting_structure": "a measured one from the Crystallography Open Database"}, "ground_state": {"method": "r²SCAN+rVV10", "program": "dft", "energy_above_hull_meV_per_atom": 22, "band_gap_eV": 5.04, "magnetic_order": "none"}, "notes_on_the_results": {"notes": ["The gap with spin–orbit coupling is HSE06's, less the 0.01 eV that the coupling takes from the gap in r²SCAN on this structure."]}, "run_times": {"this_property": ["HSE06 single point with band energies (54 atoms, 12 k-points, bands at 8 k-points): 27 s on 16 vCPUs (AMD EPYC).", "r²SCAN single point, 2 runs (54 atoms): 5 s (24 k-points) and 14 s (80 k-points) on 16 vCPUs (AMD EPYC).", "r²SCAN single point with band energies, 3 runs (54 atoms, 24 k-points): from 10 s (bands at 30 k-points) to 13 s (bands at 69 k-points) on 16 vCPUs (AMD EPYC), summing to 34 s.", "r²SCAN+SOC single point with band energies (54 atoms, 24 k-points, with a search for the band edges over many further k-points): 25 s on 16 vCPUs (AMD EPYC).", "Together these used 28 vCPU-minutes.", "Of these, the runs added for a study of the band edges with spin–orbit coupling (methods run: r²SCAN, r²SCAN+SOC) used 21 vCPU-minutes.", "A calculation may also rest on runs that weren't added for it."]}}